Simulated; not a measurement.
{"formula": "Ti2VAlC", "space_group": "P4/mmm", "property": "plasma frequency and Fermi velocity", "method": {"name": "r²SCAN", "program": "The DFT code and BoltzTraP2 26.3.1", "known_error": "In our tests on 28 metals, its plasma frequencies missed the measured ones by 13% in the median and were mostly too high, most of all in the magnets Fe and FeSn, at 1.7 and 2.6 times the measured."}, "notes": ["BoltzTraP2 interpolated the bands from 354 irreducible k-points. The sums over the Fermi surface are at 300 K, without spin–orbit coupling. The plasma frequency is Drude's, unscreened. All electrons are taken to have one mean free path λ, which isn't calculated. Correlations that make electrons heavier are left out.", "These are the figures of the magnetic order that is given, and can change much with that order.", "The remaining notes are on the crystal's structure and ground state.", "r²SCAN can give a metal moments that are too large, or that the real one lacks, and can choose the wrong order."], "caution": "Some of these results are doubtful; see the notes after them.", "structure": {"cell": {"a": 4.186, "c": 3.972}, "sites": [["Ti", "2e", 0, 0.5, 0.5], ["V", "1a", 0, 0, 0], ["Al", "1c", 0.5, 0.5, 0], ["C", "1b", 0, 0, 0.5]], "relaxed_in": "r²SCAN", "starting_structure": "a calculated one from the Alexandria database"}, "values": {"plasma_frequency_eV": 1.24, "rms_fermi_velocity_1e5_m_per_s": 1.89, "resistivity_times_mean_free_path_1e-16_ohm_m2": 65.8, "lowest_plasma_frequency_eV": 1.06, "highest_plasma_frequency_eV": 1.54, "resistivity_times_mean_free_path_along_best_axis_1e-16_ohm_m2": 39.5, "resistivity_times_mean_free_path_along_worst_axis_1e-16_ohm_m2": 98.4}, "ground_state": {"method": "r²SCAN", "program": "dft", "energy_above_hull_meV_per_atom": 60, "magnetic_order": "antiferromagnetic"}, "notes_on_the_results": {"notes": ["The plasma frequency is 1.06 eV in the ab plane and 1.54 along c, with a root mean square of 1.24. On their own k-mesh, these sums have 0.23 states per eV and atom at the Fermi level.", "The resistivity times λ is 98.4 × 10⁻¹⁶ Ω m² in the ab plane and 39.5 along c, with a harmonic mean of 65.8.", "In this method it has few carriers, whose number rests on a slight overlap of the bands, so these figures are only rough."]}, "run_times": {"this_property": ["r²SCAN single point with band energies, 5 runs (10 atoms, 648 k-points, spin-polarised): from 11 s (bands at 147 k-points) to 24 s (bands at 320 k-points) on 16 vCPUs (AMD EPYC), summing to 88 s.", "BoltzTraP2, band interpolation and Boltzmann transport, 3 runs (10 atoms, 16 bands): from 4 s (65 irreducible k-points) to 6 s (354 irreducible k-points) on 4 vCPUs (AMD EPYC), summing to 16 s.", "Together these used 25 vCPU-minutes."]}}